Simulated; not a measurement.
{"defect": "C in place of O", "place": "9.0 Å from the electrode's outer plane at interface 1, in the amorphous SiO₂", "stack": "amorphous SiO₂ between Mo(110) electrodes with 1.8 more O per nm²", "series": ["C in place of O, in a stack of amorphous SiO₂ between Mo(110) electrodes with 1.8 more O per nm², by its depth", "Impurities in place of O in the middle of the oxide, in a stack of amorphous SiO₂ between Mo(110) electrodes with 1.8 more O per nm², by the element", "C in place of O in the middle of the oxide, for amorphous SiO₂ between electrodes, by the electrode"], "model": "The clean cell has 210 atoms and an area of 112 Å², with sides of 10.3 and 10.9 Å. It repeats the electrode and the oxide with no vacuum, so it's a shorted capacitor with two interfaces, whose outer planes of metal are 19.5 Å apart. The electrode is 5 atomic planes of bcc Mo(110). It has r²SCAN's lattice. The oxide has 2 O atoms beyond its formula for each interface. The learned potential PET-MAD melted the oxide and cooled it over 19 ps to its bulk's density, with springs that kept the electrode whole, the silica fully bonded and the layers from mixing. r²SCAN took the lowest of 2 such stacks, tried 14 local disturbances on it (none of the last round lowered it by over 0.06 eV), and relaxed its atoms and period. It is one model, and a real interface has many structures. A barrier comes from a straight line through the oxide's inner potentials, extended towards the metal, though in a glass they can bend. ", "method": "Plane-wave PAW DFT, with waves that fade out about a cutoff of 510 eV and end at 561, a shifted 2×2×1 k-mesh and 0.2 eV of Gaussian smearing, extrapolated to none. The meta-GGA r²SCAN and the screened hybrid HSE06 each relaxed all the atoms, and the meta-GGA LAK is a single point on r²SCAN's structures. Each functional's last run had a search for lower electronic states, and a free spin unless a note says otherwise. A hybrid gives the oxide the widest gap of these, and is the least suited to the metal. The learned potential PET-MAD relaxed 14 starts at this site. r²SCAN relaxed 3 of the resulting forms, and then the lowest with its ions moved as for a higher and a lower charge. HSE06 began from r²SCAN's lowest, from any near rival of another charge, and with those moves if a level lay near the Fermi level. Before r²SCAN's lowest form was chosen, another learned potential relaxed 64 distortions of the best so far, which gave no new form to try. The lattice is the clean stack's. Every formation energy includes r²SCAN's step to a 4×4×1 mesh, which is −0.03 eV. The oxide's band edges are its bulk's in the same functional, lined up by the potential at its inner atoms. A glass's lie in the tails of its bands. The cell is neutral, so any charge on the defect comes from the electrodes, whose Fermi level sets it. Every value is for this cell's 8.9 × 10¹³ defects per cm², with no correction to a lone defect. Inside the oxide that density favours smaller charges, lowers a positive defect's levels and raises a negative one's. No value has vibrations or temperature.", "known_errors": "Against 10 measured barriers for electrons, in stacks with stoichiometric interfaces, HSE06 was 1.34 eV off on average (42% of their size), mostly too low. That failed our check, as it did no better between like cases than predicting no change. Against 8 measured barriers for electrons, in stacks with oxidised interfaces, HSE06 was 0.80 eV off on average (25% of their size), mostly too low. That failed our check, as it did no better between like cases than predicting no change. A defect's shift of the barrier had the measured sign in 9 of 9 cases in HSE06, as a median over sites, though 7 of those medians were under 0.1 eV. No formation energy or size of a shift was checked. Where this model's barriers differ from a real gate's, a defect inside the oxide can take another charge there, and its energy differs by about its charge times that. In r²SCAN, doubling the cell's area (at one k-point) lowered the formation energies of charged defects inside the oxide by 0.07 to 0.21 eV in HfO₂ (four cases, averaging 3.5% of their mean size) and by 0.4 to 0.5 eV in SiO₂ (three, 23%). It moved two in amorphous Al₂O₃ by −0.1 and +0.7 eV, the second of which had rebuilt the small cell's glass, and two at an interface by up to 0.06 eV. A harder search, from other random starts, agreed within 0.02 eV in 22 of 23 sampled cases, and lowered one O vacancy in a glass by 1.4 eV (23%). Both used only PET-MAD. Further starts from another learned potential lowered 5 of 50 cases by over 0.1 eV, by a median of 0.4 eV (19%) and up to 4.8, and the method says whether this case had those. No search annealed, so a lower form can still be missed, above all in a glass.", "notes": ["In r²SCAN the bonding also changed over 5 Å from the defect (Mo7–O154 and Mo11–O122), which is particular to this model, and the bands' shifts include that dipole."], "conventions": "A formation energy exchanges atoms with graphite and O₂ molecules. A solid element has its r²SCAN structure and no spin. Edges and peaks count from the Fermi level, and the near atoms' places from the defect, with z rising through the oxide from interface 1 to 2. The barrier runs from the Fermi level to the oxide's conduction edge, and HSE06's is for its own relaxed stack. The bands' shift fades towards a far electrode because the two are shorted. A peak is one in the density of Kohn–Sham states on the oxide's atoms near the defect, between −5 and +2.8 eV, and isn't a charge transition level. An orbital of both spins that lay wholly on those atoms would count as two states. The defect's charge state counts from the clean site, and is inferred from the count of electrons, the spin and the electrode's gain of Bader electrons, where those agree. Other charge states are given if they were found within 0.7 eV in r²SCAN, or 0.35 in HSE06. The electrode's gain is a tenth to four fifths of the charge, since the oxide's polarisation offsets part of it, and its outer layer can take part.", "the_site_in_the_clean_stack_in_r²SCAN": [{"atom": "O148", "bonds_angstrom": ["Si 1.60", "Si 1.61"], "bader_charge": -1.68}], "formation_energy_eV": {"HSE06": 8.04, "LAK": 7.87, "r²SCAN": 7.98}, "inferred_charge_state": {"HSE06": "0", "LAK": "0", "r²SCAN": "0"}, "electron_barrier_of_the_clean_interface_eV": {"HSE06": 2.97, "LAK": 2.46, "r²SCAN": 2.7}, "agreement_of_the_functionals": {"formation_energy": "the same sign in all, with a spread of 0.17 eV, or 2% of its mean size"}, "relaxed_structure": {"HSE06": {"bonds_angstrom": {"C211": {"Si140": 1.79, "Si151": 1.8}}, "largest_move_of_a_host_atom_angstrom": {"within 5 Å": 0.35, "beyond": 0.23}, "near_atoms_angstrom": {"C211": [0.0, 0.0, 0.0], "Si140": [0.99, -1.2, 0.89], "Si151": [-0.83, 1.57, -0.27], "O100": [-1.71, 1.72, 1.12], "O205": [2.3, -1.49, -0.01], "O126": [1.45, -0.53, 2.3], "O147": [-1.78, 1.55, -1.57], "O97": [0.26, 2.73, -0.74], "O196": [0.27, -2.63, 1.05], "O198": [-2.69, -0.63, 2.21], "Si84": [-2.76, 1.0, 2.17], "O194": [1.78, 1.85, -2.77], "Si171": [-3.22, 0.98, -1.97], "Si109": [0.91, 3.1, -2.2], "Si123": [3.83, -1.07, 0.26], "O99": [-3.93, 0.5, -0.6], "O93": [3.97, 0.54, 0.23]}}, "r²SCAN": {"bonds_angstrom": {"C211": {"Si140": 1.79, "Si151": 1.8}}, "new_bonds_between_host_atoms_angstrom": {"Mo7–O154": 2.26, "Mo11–O122": 2.46}, "largest_move_of_a_host_atom_angstrom": {"within 5 Å": 0.29, "beyond": 0.6}}, "r²SCAN's other form, which is the lowest in LAK": {"bonds_angstrom": {"C211": {"Si140": 1.79, "Si151": 1.8}}, "new_bonds_between_host_atoms_angstrom": {"Mo7–O154": 2.26, "Mo11–O122": 2.46}, "largest_move_of_a_host_atom_angstrom": {"within 5 Å": 0.3, "beyond": 0.6}}}, "other_minima_without_the_electronic_search": {"r²SCAN": [{"eV_higher": 0.29, "bonded_to": "two Si", "spin_in_the_oxide_muB": 0.2}, {"eV_higher": 0.91, "bonded_to": "three Si and one O"}]}, "electrons": {"HSE06": {"oxide_edges_nearest_the_defect_in_the_clean_stack_eV": {"valence": -4.59, "conduction": 2.88}, "those_edges_as_the_layer_of_defects_shifts_them_eV": {"valence": -4.58, "conduction": 2.9}, "peaks_that_it_adds_in_that_gap": [{"eV": -3.26, "state": "filled", "states_on_the_near_atoms": 2.0, "mostly_on": ["C211"]}, {"eV": 0.95, "state": "empty", "states_on_the_near_atoms": 2.0, "mostly_on": ["C211"]}], "bader_electrons_gained_by_the_electrode": -0.03, "bader_charges": {"C211": -1.51, "Si140": 3.27, "Si151": 3.26}, "their_changes_from_the_clean_stack": {"Si140": -0.08, "Si151": -0.08}, "spin_on_the_near_atoms_muB": 1.98, "shift_of_the_oxide's_bands_eV_by_distance_from_that_interface": {"4 Å": -0.02, "6 Å": 0.0, "10 Å": 0.01, "13 Å": 0.01, "16 Å": 0.0}}, "LAK": {"oxide_edges_nearest_the_defect_in_the_clean_stack_eV": {"valence": -3.82, "conduction": 2.39}, "those_edges_as_the_layer_of_defects_shifts_them_eV": {"valence": -3.83, "conduction": 2.39}, "peaks_that_it_adds_in_that_gap": [{"eV": -2.78, "state": "filled", "states_on_the_near_atoms": 1.9, "mostly_on": ["C211"]}, {"eV": 0.61, "state": "empty", "states_on_the_near_atoms": 2.0, "mostly_on": ["C211"]}], "bader_electrons_gained_by_the_electrode": -0.05, "bader_charges": {"C211": -1.58, "Si140": 3.32, "Si151": 3.32}, "their_changes_from_the_clean_stack": {"Si140": -0.07, "Si151": -0.07}, "spin_on_the_near_atoms_muB": 1.98, "shift_of_the_oxide's_bands_eV_by_distance_from_that_interface": {"4 Å": -0.01, "6 Å": 0.0, "10 Å": -0.01, "13 Å": -0.03, "16 Å": -0.02}}, "r²SCAN": {"oxide_edges_nearest_the_defect_in_the_clean_stack_eV": {"valence": -3.72, "conduction": 2.64}, "those_edges_as_the_layer_of_defects_shifts_them_eV": {"valence": -3.74, "conduction": 2.62}, "peaks_that_it_adds_in_that_gap": [{"eV": -2.68, "state": "filled", "states_on_the_near_atoms": 1.9, "mostly_on": ["C211"]}, {"eV": 0.56, "state": "empty", "states_on_the_near_atoms": 2.0, "mostly_on": ["C211"]}], "bader_electrons_gained_by_the_electrode": -0.04, "bader_charges": {"C211": -1.54, "Si140": 3.29, "Si151": 3.28}, "their_changes_from_the_clean_stack": {"Si140": -0.08, "Si151": -0.08}, "spin_on_the_near_atoms_muB": 1.98, "shift_of_the_oxide's_bands_eV_by_distance_from_that_interface": {"4 Å": -0.01, "6 Å": 0.0, "10 Å": -0.02, "13 Å": -0.03, "16 Å": -0.03}}}, "run_times": ["search of the defect's forms with the learned potential PET-MAD (210 atoms): 207 s on 16 vCPUs (AMD EPYC).", "relaxation with r²SCAN, 7 runs (210 atoms): 91 to 2,470 s each on 16 vCPUs (AMD EPYC, AMD EPYC 9755, Intel Xeon, Intel Xeon 6975P-C).", "single point with r²SCAN, 2 runs (210 atoms): 262 to 538 s each on 16 vCPUs (AMD EPYC).", "relaxations with a learned potential, and not DFT (210 atoms): 12 s on one shared H100.", "single point with r²SCAN, 4 runs (210 atoms): 23 to 28 s each on one H100.", "relaxation with r²SCAN (210 atoms): 20 s on one H100.", "single point with HSE06, 2 runs (210 atoms): 164 to 191 s each on one H200.", "relaxation with HSE06 (210 atoms): 43 s on one H100.", "relaxation with HSE06, 3 runs (210 atoms): 3,172 to 4,890 s each on 32 vCPUs (AMD EPYC 9755).", "single point with HSE06 (210 atoms): 174 s on one H100.", "single point with LAK, 2 runs (210 atoms): 1,150 to 1,260 s each on 16 vCPUs (AMD EPYC, Intel Xeon).", "single point with LAK (210 atoms): 33 s on one H100."]}